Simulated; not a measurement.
{"formula": "Mg4PdPt15", "space_group": "P4/mmm", "property": "plasma frequency and Fermi velocity", "method": {"name": "r²SCAN", "program": "The DFT code and BoltzTraP2 26.3.1", "known_error": "In our tests on 28 metals, its plasma frequencies missed the measured ones by 13% in the median and were mostly too high, most of all in the magnets Fe and FeSn, at 1.7 and 2.6 times the measured."}, "notes": ["BoltzTraP2 interpolated the bands from 8330 irreducible k-points. The sums over the Fermi surface are at 300 K, without spin–orbit coupling. The plasma frequency is Drude's, unscreened. All electrons are taken to have one mean free path λ, which isn't calculated. Correlations that make electrons heavier are left out."], "structure": {"cell": {"a": 3.921, "c": 19.705}, "sites": [["Mg", "2g", 0, 0, 0.2006], ["Mg", "2g", 0, 0, 0.4003], ["Pd", "1a", 0, 0, 0], ["Pt", "1c", 0.5, 0.5, 0], ["Pt", "2e", 0, 0.5, 0.5], ["Pt", "2h", 0.5, 0.5, 0.2003], ["Pt", "2h", 0.5, 0.5, 0.3998], ["Pt", "4i", 0, 0.5, 0.101], ["Pt", "4i", 0, 0.5, 0.3002]], "relaxed_in": "r²SCAN", "starting_structure": "a calculated one from the Alexandria database"}, "values": {"plasma_frequency_eV": 4.96, "rms_fermi_velocity_1e5_m_per_s": 4.03, "resistivity_times_mean_free_path_1e-16_ohm_m2": 9.02, "lowest_plasma_frequency_eV": 4.48, "highest_plasma_frequency_eV": 5.18, "resistivity_times_mean_free_path_along_best_axis_1e-16_ohm_m2": 8.17, "resistivity_times_mean_free_path_along_worst_axis_1e-16_ohm_m2": 11.4}, "ground_state": {"method": "r²SCAN", "program": "dft", "energy_above_hull_meV_per_atom": 0, "magnetic_order": "none"}, "notes_on_the_results": {"notes": ["The plasma frequency is 5.18 eV in the ab plane and 4.48 along c, with a root mean square of 4.96. On their own k-mesh, these sums have 0.88 states per eV and atom at the Fermi level.", "The resistivity times λ is 8.17 × 10⁻¹⁶ Ω m² in the ab plane and 11.4 along c, with a harmonic mean of 9.02."]}, "run_times": {"this_property": ["r²SCAN single point with band energies, 35 runs (20 atoms, 144 k-points): from 18 s (bands at 44 k-points) to 97 s (bands at 521 k-points) on 16 vCPUs, summing to 31 min.", "BoltzTraP2, band interpolation and Boltzmann transport, 6 runs (20 atoms, 17 bands): from 6 s (44 irreducible k-points) to 2.2 min (3,125 irreducible k-points) on 4 vCPUs (AMD EPYC), summing to 3.2 min.", "BoltzTraP2, band interpolation and Boltzmann transport (20 atoms, 17 bands, 8,330 irreducible k-points): 6.0 min on 32 vCPUs (AMD EPYC).", "Together these used 12 vCPU-hours."]}}